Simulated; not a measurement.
{"series": "Guests put into the same voids of amorphous Mo₂C, in which only the guest changes", "guest": "Cu", "host": "amorphous Mo₂C", "what": "One extra Cu atom, put in turn into each cell's roomiest void and the roomiest that lies 4.5 Å or more from that, and the lowest way that was found out of the place in which it comes to rest. That can be the site of a host atom, which it has pushed away. These are single hops, often uphill or with neighbours moving too, and not a path across the film.", "method": "Plane-wave PAW DFT in our DFT code, in neutral cells at the host's own lattice, with a Gaussian smearing of 0.1 eV and no vibrational terms. r²SCAN relaxed the atoms to about 0.025 eV/Å, and ran climbing-image elastic bands to 0.06, at the one k-point (¼, ¼, ¼) and without the program's default test that a top has only one unstable direction. Its energies are single points with a search for lower electronic states, on a shifted 2×2×2 mesh, with a smooth cutoff centred on 510 eV, and are extrapolated to no smearing. PBEsol and RPBE have the same structures, scaled to the host's volume in that functional, with no relaxation or search of their own, so a very low barrier can come out negative. They start from r²SCAN's state, or for a foreign guest from V to Ni afresh, with a moment on it.", "search": "The learned potential PET-MAD-S 1.6 let the guest fall, up to six times, to any lower state that it found within 2 Å or behind a barrier under 0.3 eV. It then pulled it in up to 16 directions until it rested in a well 2 Å or more away, and relaxed up to six of those paths. r²SCAN ran up to four of the lowest. From r²SCAN's start, the learned potential PET-MAD then made bands to up to 32 points around the guest, and r²SCAN ran up to three of the lowest. Where r²SCAN met a lower start, both searches proposed again from there, for up to six rounds in all. r²SCAN's lowest band from the last start that moves the guest 1.8 Å or more is given, with any that ends in a well preferred.", "definitions": "The solution energy is the cell's with the guest, less the host's and that of an atom of the guest's element. Where the host relaxed to a lower state once the guest was taken out, that state is the reference (host_settled_by_eV). The barrier is the path's top over its start, and the top over the element is the sum of those two. Any settling of the glass along the path counts in its top and end. An element's reference is its crystal, relaxed in each functional: face-centred cubic Cu. A rate is (kT/h) exp(−barrier/kT), with that prefactor assumed, for a guest that is already at the start. It ignores the hop back, and so is no rate of diffusion. Neighbours lie within 0.45 Å of the sum of the two covalent radii. Charges and volumes are Bader's, and are null where the program warned of unstable basins at or beside the guest, and for Be, whose charges proved erratic. Moments are Hirshfeld's, and in a host that is otherwise no magnet a small one on the cell alone may be an artefact. atoms_near lists those within 3.6 Å of the guest, by their x, y and z from it in Å. band is at the one k-point, and gives each image's distance of the guest from its start in Å, and its energy in eV. Of the other bands, an unfinished one was usually stopped as too high, so its top is no saddle, and one to no well ends under 0.05 eV below its top. band's_warnings are the program's own codes. estimated_change_at_a_relaxed_volume_eV comes from the pressures and the bulk modulus, and isn't included in any value.", "lab_check": "This missed its check. It rests on three loose measurements of Cu's activation energy, with a mark of 25% on average. The last probably includes the energy of solution, and our mean top over the element is 58% under it. We found no value that we could use for amorphous Ta–N, Ta–Si–N, Ti–Si–N, W–N or a carbide. In 32 scored cases in metallic glasses the same barrier was on average 53% off, and too low in all. So these single hops' barriers and rates shouldn't be taken for those of long-range diffusion. No solution energy was checked.", "known_errors": "Sites differ, so in nitrides and carbides a case's mean solution energy has a standard error of about 0.24 eV (34% of its typical size), and its mean barrier one of 0.23 eV (18%). In other hosts those are 0.16 eV (26%) and 0.18 eV (16%). A missed path leaves a barrier too high, and a missed site leaves a solution energy too high and usually its barrier too low. A settling of the glass that no run exposed counts as binding, and leaves a solution energy too low. The later rounds of the search lowered the first round's top by over 0.1 eV in 161 of 791 voids. In 5% of hops the motion across the top is chiefly the host's, so the barrier of the guest's own step may differ. In 15 cases, a search twice as hard from another seed moved 90 solution energies by a mean of 0.24 eV (31% of their mean size): 22 down and 14 up by over 0.1 eV, and at worst by 2.0. It moved 88 barriers by a mean of 0.29 eV (22% of their mean size): 22 down and 24 up by over 0.1 eV, and at worst by 2.5. It moved those 15 cases' mean barriers by a mean of 0.16 eV (12% of their mean size). Going from the one k-point to the mesh moved 1309 barriers of voids and vacancies by a mean of 0.05 eV (5% of their mean size), and a 3×3×3 mesh then moved 16 voids' barriers by a mean of 0.02 eV (1% of their mean size). VASP's r²SCAN, on the same structures, differed from 23 barriers by a mean of 0.005 eV (0.5% of their mean size). The test of a top's order left 13 voids' barriers unchanged, 12 of them in metallic glasses. Three more, in trial cells of nitrides, gave no comparison, as the repeat found a lower start. No larger cell was tried.", "the_host": {"cells": "3 periodic cells with no surface, chosen from four or five for a low energy and no strong Bragg peak, though so small a cell can be partly ordered or demixed. Learned potentials quenched them from the melt (NEP89, under 1 GPa, at about 40 and 200 K/ps). The learned PET-MAD-S 1.6 annealed each briefly and kept whichever of 470 or more local disturbances, swaps of unlike atoms among them, lowered it, and r²SCAN relaxed it to about zero stress. Such a glass can still settle further, and a deposited film can be more porous, less pure or crystalline.", "atoms_in_a_cell": {"C": 36, "Mo": 72}, "in_r²SCAN_without_spin": {"density_g_cm3": 9.02, "one_cell's_rough_bulk_modulus_GPa": 280, "states_at_the_Fermi_level_per_eV_and_atom": 0.53, "mean_Bader_charges_e": {"C": -1.48, "Mo": 0.74}}}, "over_the_voids": {"solution_energy_eV": {"count": 6, "mean": {"PBEsol": 1.1, "RPBE": 1.27}, "r²SCAN's_range": [0.32], "r²SCAN's_standard_error": 0.28, "methods'_agreement_beyond_0.05_eV": {"on_each_member's_sign": {"agree": 6, "disagree": 0}, "on_each_pair's_order": {"agree": 15, "disagree": 0}}}, "barrier_eV": {"count": 6, "mean": {"r²SCAN": 1.42, "PBEsol": 1.49, "RPBE": 1.34}, "r²SCAN's_standard_error": 0.28, "methods'_agreement_beyond_0.05_eV": {"on_each_member's_sign": {"agree": 6, "disagree": 0}, "on_each_pair's_order": {"agree": 14, "disagree": 1}}}, "top_over_the_element_eV": {"count": 6, "mean": {"r²SCAN": 2.6, "PBEsol": 2.6, "RPBE": 2.61}, "r²SCAN's_range": [2.25, 3.01], "r²SCAN's_standard_error": 0.11, "methods'_agreement_beyond_0.05_eV": {"on_each_member's_sign": {"agree": 6, "disagree": 0}, "on_each_pair's_order": {"agree": 13, "disagree": 1, "too_close_to_tell": 1}}}}, "voids": [{"cell": 1, "took_the_site_of_a_host_atom": "C", "barrier_eV": {"PBEsol": 2.35, "RPBE": 2.15}, "end_over_start_eV": {"PBEsol": 2.1, "RPBE": 1.88}, "log10_of_the_hop's_rate_per_s": {"100 °C": {"r²SCAN": -18.5, "PBEsol": -18.8, "RPBE": -16.2, "spread": 2.6}, "400 °C": {"r²SCAN": -4.2, "PBEsol": -4.4, "RPBE": -3.0, "spread": 1.4}}, "in_r²SCAN": {"start's_distance_from_the_void_Å": 1.6, "at_the_start": {"neighbours": {"C": {"count": 2, "shortest_Å": 1.88, "mean_Å": 2.19}, "Mo": {"count": 9, "shortest_Å": 2.55, "mean_Å": 2.69}}, "charge_e": -0.12, "volume_Å³": 11.3, "moment_μB": 0.0, "atoms_near": "C 1.25 -1.24 -0.67; C -0.35 -0.55 2.40; Mo -1.68 0.97 1.65; Mo -0.65 2.28 -0.96; C -0.11 2.33 1.10; Mo 0.82 -0.17 -2.45; Mo -2.26 -0.40 -1.24; Mo 1.19 -1.92 1.31; Mo 1.19 0.94 2.26; Mo -1.66 -1.82 1.21; Mo 2.88 0.15 -0.33; Mo -0.30 -2.66 -1.21; C -3.19 -0.38 0.59; C 0.26 1.86 -2.75; C -2.53 1.62 -1.69"}, "host_atoms_displaced_over_1_Å_at_the_start": {"C": 2}, "rise_in_the_cell's_pressure_on_insertion_GPa": 2.58, "estimated_change_at_a_relaxed_volume_eV": {"solution_energy": -0.1, "barrier": -0.11}, "at_the_top": {"neighbours": {"C": {"count": 2, "shortest_Å": 1.89, "mean_Å": 2.02}, "Mo": {"count": 8, "shortest_Å": 2.39, "mean_Å": 2.76}}, "charge_e": 0.03, "volume_Å³": 11.9, "moment_μB": 0.0}, "moving_most_across_the_top": "the guest", "at_the_end": {"neighbours": {"C": {"count": 1, "shortest_Å": 1.92, "mean_Å": 1.92}, "Mo": {"count": 9, "shortest_Å": 2.46, "mean_Å": 2.68}}, "charge_e": -0.3, "volume_Å³": 12.4, "moment_μB": 0.0}, "jump_Å": 3.1, "neighbours_left_behind": 8, "other_atoms_that_moved_over_1_Å": ["Mo 1.6"], "band": [[0.0, 0.0], [0.1, 0.15], [0.1, 0.61], [0.1, 0.42], [0.1, 0.78], [0.2, 1.01], [0.4, 1.48], [1.2, 2.07], [2.1, 2.39], [2.8, 2.13], [3.1, 1.96]], "other_bands'_tops_eV": ["2.42", "2.44", "3.29 (unfinished)", "3.38 (unfinished)", "3.43 (unfinished)"], "moved_with_spin": false, "rise_in_the_cell's_pressure_from_start_to_top_GPa": 1.18}}, {"cell": 1, "solution_energy_eV": {"r²SCAN": 0.32, "PBEsol": 0.34, "RPBE": 0.44}, "barrier_eV": {"r²SCAN": 2.2, "PBEsol": 2.22, "RPBE": 2.08}, "top_over_the_element_eV": {"r²SCAN": 2.52, "PBEsol": 2.56, "RPBE": 2.52}, "end_over_start_eV": {"r²SCAN": 1.52, "PBEsol": 1.63, "RPBE": 1.49}, "log10_of_the_hop's_rate_per_s": {"100 °C": {"r²SCAN": -16.8, "PBEsol": -17.0, "RPBE": -15.2, "spread": 1.8}, "400 °C": {"r²SCAN": -3.3, "PBEsol": -3.4, "RPBE": -2.4, "spread": 1.0}}, "in_r²SCAN": {"start's_distance_from_the_void_Å": 0.5, "at_the_start": {"neighbours": {"C": {"count": 1, "shortest_Å": 1.99, "mean_Å": 1.99}, "Mo": {"count": 10, "shortest_Å": 2.51, "mean_Å": 2.73}}, "charge_e": -0.26, "volume_Å³": 11.6, "moment_μB": 0.0}, "host_atoms_displaced_over_1_Å_at_the_start": {}, "rise_in_the_cell's_pressure_on_insertion_GPa": 2.32, "estimated_change_at_a_relaxed_volume_eV": {"solution_energy": -0.08, "barrier": -0.05}, "at_the_top": {"neighbours": {"C": {"count": 1, "shortest_Å": 2.16, "mean_Å": 2.16}, "Mo": {"count": 8, "shortest_Å": 2.29, "mean_Å": 2.7}}, "charge_e": -0.33, "volume_Å³": 12.5, "moment_μB": 0.0, "atoms_near": "C -0.42 -1.80 -1.11; Mo 2.01 0.98 -0.49; Mo -1.70 -1.40 0.79; Mo -1.27 -0.19 -2.09; Mo 0.28 1.08 2.34; Mo 1.26 -1.43 1.95; C -0.64 2.79 0.52; C -0.79 -0.84 2.72; Mo -0.25 2.56 -1.49; Mo 1.51 -1.76 -2.06; Mo -2.52 1.86 0.15; C 1.46 1.89 -2.35; C -3.28 -0.18 0.92; Mo 0.26 -3.42 -0.04; C 3.09 -0.50 -1.60"}, "moving_most_across_the_top": "the guest", "at_the_end": {"neighbours": {"C": {"count": 1, "shortest_Å": 2.06, "mean_Å": 2.06}, "Mo": {"count": 8, "shortest_Å": 2.32, "mean_Å": 2.58}}, "charge_e": -0.49, "volume_Å³": 12.3, "moment_μB": 0.0}, "jump_Å": 2.34, "neighbours_left_behind": 6, "other_atoms_that_moved_over_1_Å": ["C 1.7"], "band": [[0.0, 0.0], [0.0, 0.53], [0.1, 0.42], [0.2, 0.52], [0.7, 1.38], [1.3, 2.03], [1.9, 1.8], [2.2, 1.48], [2.3, 1.39]], "other_bands'_tops_eV": ["2.96", "2.25 (to no well)", "3.27 (unfinished)", "3.27 (unfinished)", "2.24 (unfinished)"], "moved_with_spin": false, "rise_in_the_cell's_pressure_from_start_to_top_GPa": 0.65}}, {"cell": 2, "solution_energy_eV": {"r²SCAN": 1.37, "PBEsol": 1.19, "RPBE": 1.42}, "barrier_eV": {"r²SCAN": 0.88, "PBEsol": 0.99, "RPBE": 0.83}, "top_over_the_element_eV": {"r²SCAN": 2.25, "PBEsol": 2.18, "RPBE": 2.25}, "end_over_start_eV": {"r²SCAN": 0.34, "RPBE": 0.4}, "log10_of_the_hop's_rate_per_s": {"100 °C": {"r²SCAN": 1.0, "PBEsol": -0.5, "RPBE": 1.7, "spread": 2.2}, "400 °C": {"r²SCAN": 6.6, "PBEsol": 5.7, "RPBE": 6.9, "spread": 1.2}}, "in_r²SCAN": {"start's_distance_from_the_void_Å": 0.7, "at_the_start": {"neighbours": {"C": {"count": 1, "shortest_Å": 2.27, "mean_Å": 2.27}, "Mo": {"count": 8, "shortest_Å": 2.42, "mean_Å": 2.54}}, "charge_e": -0.39, "volume_Å³": 11.5, "moment_μB": 0.0, "atoms_near": "C -1.07 -1.09 1.68; Mo 1.61 -1.47 -1.06; Mo -0.87 -0.41 -2.22; Mo -0.83 2.20 -0.67; Mo -0.41 0.90 2.30; Mo 0.93 -1.61 1.68; Mo -2.54 -0.04 0.57; Mo 2.47 0.71 0.50; C 1.20 2.38 0.26; Mo -1.05 -2.59 -0.20; C 1.60 0.32 2.40; C -1.85 2.12 1.15; C -2.52 -1.20 -1.25; C -1.99 1.43 -2.38; Mo 1.75 2.51 -1.70; C 0.85 -1.55 -3.13"}, "host_atoms_displaced_over_1_Å_at_the_start": {"C": 1}, "rise_in_the_cell's_pressure_on_insertion_GPa": 1.82, "estimated_change_at_a_relaxed_volume_eV": {"solution_energy": -0.05, "barrier": -0.05}, "at_the_top": {"neighbours": {"C": {"count": 1, "shortest_Å": 2.25, "mean_Å": 2.25}, "Mo": {"count": 7, "shortest_Å": 2.35, "mean_Å": 2.57}}, "charge_e": -0.32, "volume_Å³": 12.2, "moment_μB": 0.0}, "moving_most_across_the_top": "the guest", "at_the_end": {"neighbours": {"C": {"count": 2, "shortest_Å": 2.03, "mean_Å": 2.17}, "Mo": {"count": 8, "shortest_Å": 2.4, "mean_Å": 2.62}}, "charge_e": -0.21, "volume_Å³": 11.2, "moment_μB": 0.0}, "jump_Å": 2.5, "neighbours_left_behind": 5, "other_atoms_that_moved_over_1_Å": [], "band": [[0.0, 0.0], [0.5, 0.07], [1.0, 0.55], [1.6], [2.0, 0.71], [2.3, 0.43], [2.5, 0.3]], "other_bands'_tops_eV": ["0.92", "0.92", "2.11 (unfinished)", "2.11 (unfinished)"], "moved_with_spin": false, "rise_in_the_cell's_pressure_from_start_to_top_GPa": 0.77}}, {"cell": 2, "solution_energy_eV": {"PBEsol": 1.99, "RPBE": 2.04}, "barrier_eV": {"PBEsol": 0.72}, "top_over_the_element_eV": {"PBEsol": 2.72, "RPBE": 2.72}, "end_over_start_eV": {"PBEsol": 0.56, "RPBE": 0.54}, "log10_of_the_hop's_rate_per_s": {"100 °C": {"r²SCAN": 3.7, "PBEsol": 3.1, "RPBE": 3.7, "spread": 0.6}, "400 °C": {"r²SCAN": 8.1, "PBEsol": 7.7, "RPBE": 8.1, "spread": 0.4}}, "in_r²SCAN": {"start's_distance_from_the_void_Å": 0.6, "at_the_start": {"neighbours": {"C": {"count": 2, "shortest_Å": 1.88, "mean_Å": 1.97}, "Mo": {"count": 7, "shortest_Å": 2.37, "mean_Å": 2.52}}, "charge_e": -0.15, "volume_Å³": 10.5, "moment_μB": 0.0, "atoms_near": "C -0.35 0.01 1.85; C 0.52 -1.78 -0.90; Mo -0.06 -0.44 -2.33; Mo -1.93 -1.56 0.05; Mo 1.01 2.02 1.04; Mo 1.27 -1.33 1.78; Mo 2.41 -0.65 -0.58; Mo -0.63 2.11 -1.32; Mo -1.83 1.38 1.26; C 0.99 1.40 -2.27; C -0.93 3.16 0.64; Mo -3.34 0.58 -0.75; Mo -1.67 -1.39 2.86"}, "host_atoms_displaced_over_1_Å_at_the_start": {}, "rise_in_the_cell's_pressure_on_insertion_GPa": 3.01, "estimated_change_at_a_relaxed_volume_eV": {"solution_energy": -0.13, "barrier": 0.0}, "at_the_top": {"neighbours": {"C": {"count": 1, "shortest_Å": 2.07, "mean_Å": 2.07}, "Mo": {"count": 7, "shortest_Å": 2.33, "mean_Å": 2.56}}, "charge_e": -0.28, "volume_Å³": 11.5, "moment_μB": 0.0}, "moving_most_across_the_top": "the guest", "at_the_end": {"neighbours": {"Mo": {"count": 7, "shortest_Å": 2.35, "mean_Å": 2.51}}, "charge_e": -0.48, "volume_Å³": 12.4, "moment_μB": 0.0}, "jump_Å": 2.08, "neighbours_left_behind": 5, "other_atoms_that_moved_over_1_Å": [], "band": [[0.0, 0.0], [0.1, 0.12], [0.1, 0.29], [0.6, 0.74], [1.2], [1.8, 0.85], [2.1, 0.78]], "other_bands'_tops_eV": ["0.92", "1.29", "1.21 (unfinished)", "1.27 (unfinished)", "1.52 (unfinished)"], "moved_with_spin": false, "rise_in_the_cell's_pressure_from_start_to_top_GPa": -0.03}}, {"cell": 3, "solution_energy_eV": {"r²SCAN": 1.08, "PBEsol": 0.8}, "barrier_eV": {"r²SCAN": 1.29, "PBEsol": 1.27}, "top_over_the_element_eV": {"r²SCAN": 2.37, "PBEsol": 2.07, "RPBE": 2.36}, "end_over_start_eV": {"r²SCAN": 0.73, "PBEsol": 0.95, "RPBE": 0.55}, "log10_of_the_hop's_rate_per_s": {"100 °C": {"r²SCAN": -4.5, "PBEsol": -4.3, "RPBE": -3.0, "spread": 1.5}, "400 °C": {"r²SCAN": 3.5, "PBEsol": 3.6, "RPBE": 4.3, "spread": 0.8}}, "in_r²SCAN": {"start's_distance_from_the_void_Å": 0.2, "at_the_start": {"neighbours": {"C": {"count": 4, "shortest_Å": 1.95, "mean_Å": 2.09}, "Mo": {"count": 9, "shortest_Å": 2.52, "mean_Å": 2.73}}, "charge_e": 0.26, "volume_Å³": 9.3, "moment_μB": 0.0, "atoms_near": "C -1.14 -0.12 1.58; C 1.57 -0.48 -1.28; C 1.13 1.42 1.09; C -1.17 -1.64 -0.92; Mo -0.41 -0.04 -2.49; Mo 1.50 1.84 -0.88; Mo 2.25 -0.93 0.83; Mo -2.57 -0.46 -0.03; Mo -0.72 -2.12 1.43; Mo -1.24 1.95 1.39; Mo 0.69 -2.51 -1.13; Mo 0.61 0.48 2.84; C -0.17 1.97 -2.22; Mo -2.22 1.91 -1.36"}, "host_atoms_displaced_over_1_Å_at_the_start": {}, "rise_in_the_cell's_pressure_on_insertion_GPa": 1.11, "estimated_change_at_a_relaxed_volume_eV": {"solution_energy": -0.02, "barrier": -0.01}, "at_the_top": {"neighbours": {"C": {"count": 2, "shortest_Å": 2.06, "mean_Å": 2.11}, "Mo": {"count": 6, "shortest_Å": 2.38, "mean_Å": 2.57}}, "charge_e": -0.09, "volume_Å³": 12.0, "moment_μB": 0.0}, "moving_most_across_the_top": "the guest", "at_the_end": {"neighbours": {"C": {"count": 1, "shortest_Å": 2.02, "mean_Å": 2.02}, "Mo": {"count": 10, "shortest_Å": 2.39, "mean_Å": 2.74}}, "charge_e": -0.28, "volume_Å³": 12.0, "moment_μB": 0.0}, "jump_Å": 3.45, "neighbours_left_behind": 10, "other_atoms_that_moved_over_1_Å": ["C 2.1", "Mo 1.4"], "band": [[0.0, 0.0], [0.1, 0.3], [0.1, 0.77], [0.1, 0.52], [0.8, 1.06], [1.6, 1.35], [2.3, 1.26], [2.6, 1.14], [2.7, 1.08], [3.1, 1.15], [3.5, 0.76]], "other_bands'_tops_eV": ["1.93", "1.39 (to no well)", "1.74 (unfinished)", "1.81 (unfinished)", "1.81 (unfinished)"], "moved_with_spin": false, "rise_in_the_cell's_pressure_from_start_to_top_GPa": 0.33}}, {"cell": 3, "solution_energy_eV": {"r²SCAN": 1.85, "PBEsol": 1.8, "RPBE": 1.93}, "barrier_eV": {"r²SCAN": 1.16, "PBEsol": 1.4, "RPBE": 1.14}, "top_over_the_element_eV": {"r²SCAN": 3.01, "PBEsol": 3.2, "RPBE": 3.07}, "end_over_start_eV": {"r²SCAN": -0.42, "PBEsol": -0.63, "RPBE": -0.56}, "log10_of_the_hop's_rate_per_s": {"100 °C": {"r²SCAN": -2.8, "PBEsol": -6.1, "RPBE": -2.4, "spread": 3.7}, "400 °C": {"r²SCAN": 4.4, "PBEsol": 2.6, "RPBE": 4.6, "spread": 2.0}}, "in_r²SCAN": {"start's_distance_from_the_void_Å": 0.4, "at_the_start": {"neighbours": {"C": {"count": 1, "shortest_Å": 2.12, "mean_Å": 2.12}, "Mo": {"count": 9, "shortest_Å": 2.28, "mean_Å": 2.69}}, "charge_e": -0.3, "volume_Å³": 11.7, "moment_μB": 0.0, "atoms_near": "C 1.91 0.69 0.61; Mo -1.51 1.70 -0.24; Mo 0.99 -0.60 2.17; Mo -0.83 -2.28 0.49; Mo 1.38 1.42 -1.51; Mo 0.09 -0.62 -2.47; Mo 2.43 -0.94 -0.56; C 1.35 -2.24 0.84; Mo -2.38 -0.56 -1.61; Mo 1.19 2.56 1.14; C -1.07 -1.38 2.53; C -1.11 -2.44 -1.68; Mo -1.22 0.75 2.95; C -2.81 1.11 1.57; Mo -2.99 -0.92 1.40; C 1.79 -2.01 -2.34; C -0.84 3.37 0.89"}, "host_atoms_displaced_over_1_Å_at_the_start": {}, "rise_in_the_cell's_pressure_on_insertion_GPa": 2.13, "estimated_change_at_a_relaxed_volume_eV": {"solution_energy": -0.06, "barrier": -0.15}, "at_the_top": {"neighbours": {"C": {"count": 1, "shortest_Å": 1.92, "mean_Å": 1.92}, "Mo": {"count": 8, "shortest_Å": 2.25, "mean_Å": 2.65}}, "charge_e": -0.29, "volume_Å³": 11.9, "moment_μB": 0.0}, "moving_most_across_the_top": "the guest", "at_the_end": {"neighbours": {"C": {"count": 1, "shortest_Å": 1.99, "mean_Å": 1.99}, "Mo": {"count": 9, "shortest_Å": 2.39, "mean_Å": 2.75}}, "charge_e": -0.22, "volume_Å³": 11.8, "moment_μB": 0.0}, "jump_Å": 3.81, "neighbours_left_behind": 7, "other_atoms_that_moved_over_1_Å": ["Mo 1.5"], "band": [[0.0, 0.0], [0.2, 0.15], [0.2, 0.42], [0.4, 0.75], [1.1, 1.14], [1.7, 1.1], [2.3, 1.13], [2.7, 1.0], [3.4, 0.11], [3.8, -0.45], [3.8, -0.43]], "band's_warnings": ["neb_end_point"], "other_bands'_tops_eV": ["1.15", "1.15", "1.15", "1.15", "1.21"], "moved_with_spin": false, "rise_in_the_cell's_pressure_from_start_to_top_GPa": 1.68}}], "run_times": ["a search for paths on the learned potential PET-MAD-S 1.6 (109 atoms): 1,898 s on 16 vCPUs (Intel Xeon).", "r²SCAN relaxations and elastic bands in our DFT code, for a guest in a void, 15 runs (109 atoms): 24 to 113 s each on one H200.", "searches for saddles and their ends with the learned potential PET-MAD, and not DFT, 7 runs (109 atoms): 1,413 to 3,770 s each on 16 vCPUs (AMD EPYC, Intel Xeon).", "a search for paths on the learned potential PET-MAD-S 1.6, 2 runs (109 atoms): 1,176 to 1,384 s each on 4 vCPUs (Intel Xeon).", "searches for lower electronic states, and single points in r²SCAN, PBEsol and RPBE, in our DFT code, 7 runs (108 to 109 atoms): 27 to 84 s each on one H200.", "r²SCAN relaxation of an element's crystal in our DFT code (1 atoms): 9 s on 8 vCPUs (AMD EPYC).", "PBEsol relaxation of an element's crystal in our DFT code (1 atoms): 7 s on 8 vCPUs (AMD EPYC).", "RPBE relaxation of an element's crystal in our DFT code (1 atoms): 8 s on 8 vCPUs (AMD EPYC).", "searches for lower electronic states, and single points in r²SCAN, PBEsol and RPBE, in our DFT code, 2 runs (108 atoms): 29 to 34 s each on one H100."]}